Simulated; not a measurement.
{"material": "Cmcm ZrSi₂(021) on R3m NiS(11-20)", "family": "joints between two conductors", "design": {"substrate": "NiS", "film": "ZrSi2", "fit": 1}, "method": "One abrupt interface between two stoichiometric slabs in vacuum, at 0 K, with the film strained to the substrate. Indices are on the axes of each space group's standard setting. Each crystal was relaxed beforehand in r²SCAN+rVV10 in VASP. The learned potential PET-MAD ranked its faces and endings, and with D3 chose the arrangement, and but for magnetic metals and some other magnets set the film's thinning and inner displacements and each slab's far face, which DFT holds as they are. r²SCAN+rVV10 in our DFT code (PAW, 480 eV, dipole correction) relaxed up to 6 Å on each side of the interface, and the same atoms of each slab alone, for up to three pairs of endings. The values are those of the pair with the highest work of separation less the cost of its two cuts, which is the potential's less what the bare slabs gain in DFT.", "check_against_measurements": {"summary": "The works were compared with published values for 30 pairs. The 6 pairs of solid elements, whose values rest on estimated surface energies, were 0.27 J/m² off (root mean square), but the 24 of a metal on a carbide, nitride or boride, mostly measured as liquid drops and then raised by 28% (the median by which the solid metals' calculated surface energies exceed their liquids' measured surface tensions), were 1.3 J/m² too high on average, and their differences hardly beat predicting none (1.15 against 1.26 J/m²). The work functions of 41 faces, nearly all of elements, were 0.31 eV off, and 0.11 eV too low on average. Works between other compounds, and the distance, are unchecked. About a fifth of the library was added after this comparison: most of its magnets, ordered alloys and semimetals, every crystal of over 24 atoms, and those with Pr, Nd or a noble gas.", "properties": {"work of separation": {"bar": "missed, with an error in a change of 1.18 J/m², against a bar of 0.45 and 1.44 for predicting no change", "least_change_taken_as_resolved": "1.45 J/m²"}, "contact potential": {"bar": "missed, with an error in a change of 0.41 eV, against a bar of 0.30 and 0.82 for predicting no change", "least_change_taken_as_resolved": "0.45 eV"}}}, "warnings": ["Nothing tests how far the two crystals would react in time, or whether this interface could be grown. Other faces, endings or oxygen contents can give very different values."], "caution": "Some of these results are doubtful; see the notes after them.", "substrate": {"formula": "NiS", "space_group": "R3m", "lattice_lengths_A": [9.471, 9.471, 3.118], "face": "(11-20)", "cells_in_the_ending": 1, "outer_planes_before_relaxing": "Ni, S at 0.3 Å, S at 1.9 Å, Ni at 2.2 Å", "on_the_relaxed_bare_face": "each element's outermost atom lies at a depth of 0.0 Å for S and 0.9 Å for Ni", "bare_work_function_eV": 5.66}, "film": {"formula": "ZrSi2", "space_group": "Cmcm", "lattice_lengths_A": [3.682, 14.811, 3.664], "face": "(021)", "cells_in_the_ending": 1, "outer_planes_before_relaxing": "Si, Si at 0.3 Å, Zr₂ at 1.2 Å, Si at 2.0 Å", "on_the_relaxed_bare_face": "each element's outermost atom lies at a depth of 0.0 Å for Si and 1.1 Å for Zr", "note": "The lattice lengths are the unstrained crystal's, and the bare levels the strained film's.", "bare_work_function_eV": 4.86}, "fit": "4 cells of ZrSi₂(021) on 7 of NiS(11-20), with [3-12] along [1-108], in 119.3 Å² and 222 atoms; the film is strained by +0.2% and −2.1% in the plane and +0.7% along its normal", "values": {"work_of_separation_J_per_m2": 2.19, "shortest_distance_across_A": 2.12, "contact_potential_eV": -0.8}, "standard_errors": {"work_of_separation_J_per_m2": 0.13, "contact_potential_eV": 0.07, "shortest_distance_across_A": 0.01}, "definitions": {"work_of_separation_J_per_m2": "The energy to part the interface into two relaxed slabs, with the film still strained.", "shortest_distance_across_A": "The shortest distance between an atom of the substrate and one of the film.", "contact_potential_eV": "The film's work function less the substrate's, on the bare faces that join.", "standard_errors": "Rough allowances for tied endings, a field in a slab, charge in r²SCAN's bands or a semimetal's gap on the k-mesh. They aren't statistical, and leave out the method's own error."}, "search": ["the learned potential PET-MAD, with D3's dispersion, relaxed 48 placings of 3 pairs of endings, and has a work of separation of 2.19 J/m² for this one", "NiS ends, before relaxing and in one cell of its face, in Ni, S at 0.3 Å, S at 1.9 Å, Ni at 2.2 Å", "ZrSi₂ ends, before relaxing and in one cell of its face, in Si, Si at 0.3 Å, Zr₂ at 1.2 Å, Si at 2.0 Å"], "other_endings": ["in the same DFT with NiS ending in S, Ni at 0.3 Å, NiS at 1.6 Å, Ni at 2.8 Å, which ranks 0.37 J/m² behind: contact potential −0.67 eV and work of separation 1.93 J/m², with a bare work function of 5.53 eV for NiS and Si–S nearest across (its joined cell's furthest atom, of S, moved 2.11 Å; less sure, for a rearranged joined cell and the start of a reaction or of mixing)", "in the same DFT with NiS ending in NiS, Ni at 1.2 Å, S at 1.6 Å, which ranks 0.49 J/m² behind: contact potential −0.51 eV and work of separation 1.76 J/m², with a bare work function of 5.37 eV for NiS and Si–Ni nearest across (its joined cell's furthest atom, of Si, moved 1.34 Å; less sure, for a rearranged joined cell and the start of a reaction or of mixing)", "another pair of endings ties with the first, in this ranking or in the potential's alone, so its values could have come first"], "bonding": "shortest distance across 2.12 Å (Si–S, the film's atom first); contacts within 1.17 times their covalent radii and 0.7 Å of both atoms' shortest: Si–S 4.2 per nm² at 2.12–2.47 Å, Si–Ni 11.7 per nm² at 2.17–2.40 Å, Zr–S 5.9 per nm² at 2.52–2.75 Å, Zr–Ni 3.4 per nm² at 2.75–2.89 Å", "structure": {"cell_A": [[8.314, 5.468, 0.0], [-5.196, 10.937, 0.0], [0.0, 0.0, 40.32]], "symbols": "Ni S Ni S S Ni Ni S Ni S S Ni Ni S Ni S S Ni Ni S Ni S S Ni Ni S Ni S S Ni Ni S Ni S S Ni Ni S Ni S S Ni Ni S Ni S S Ni Ni S Ni S S Ni Ni S Ni S S Ni Ni S Ni S S Ni Ni S Ni S S Ni Ni S Ni S S Ni Ni S Ni S S Ni Ni S Ni S S Ni Ni S Ni S S Ni Ni S Ni S S Ni Ni S Ni S S Ni Ni S Ni S S Ni Ni S Ni S S Ni Ni S Ni S S Ni Si Si Zr Zr Si Si Si Si Zr Zr Si Si Si Si Zr Zr Si Si Si Si Zr Zr Si Si Si Si Zr Zr Si Si Si Si Zr Zr Si Si Si Si Zr Zr Si Si Si Si Zr Zr Si Si Si Si Zr Zr Si Si Si Si Zr Zr Si Si Si Si Zr Zr Si Si Si Si Zr Zr Si Si Si Si Zr Zr Si Si Si Si Zr Zr Si Si Si Si Zr Zr Si Si Si Si Zr Zr Si Si", "substrate_atoms": 126, "positions_from_the_learned_potential_A": [[0.54, 4.93, 7.69], [-2.02, 11.84, 6.93], [1.69, 1.76, 8.32], [-1.04, 3.82, 8.64], [-3.63, 11.88, 10.33], [2.04, 4.75, 10.66], [-0.0, 1.44, 11.9], [0.45, 3.63, 11.9], [2.08, 4.75, 13.14], [-3.71, 11.86, 13.49], [-0.61, 3.65, 15.05], [1.05, 2.03, 15.39], [1.05, 4.2, 16.63], [-2.68, 11.83, 16.69], [1.0, 2.06, 17.87], [-0.53, 3.67, 18.2], [1.68, 1.35, 20.02], [2.81, 4.55, 20.08], [-0.5, 10.4, 7.69], [2.14, 6.38, 6.93], [0.66, 7.23, 8.32], [-2.08, 9.29, 8.64], [0.52, 6.41, 10.33], [1.01, 10.22, 10.66], [-1.04, 6.91, 11.9], [-0.59, 9.1, 11.9], [1.04, 10.22, 13.14], [0.45, 6.39, 13.49], [-1.62, 9.14, 15.07], [-0.05, 7.51, 15.41], [0.02, 9.68, 16.67], [1.42, 6.39, 16.66], [-0.04, 7.57, 17.9], [-1.71, 9.03, 18.31], [0.0, 6.85, 19.93], [1.24, 10.11, 20.37], [3.66, 4.93, 7.69], [1.1, 11.84, 6.93], [-0.38, 12.7, 8.32], [2.08, 3.82, 8.64], [-0.51, 11.88, 10.33], [5.16, 4.75, 10.66], [-2.08, 12.38, 11.9], [3.56, 3.63, 11.9], [5.19, 4.75, 13.14], [-0.59, 11.86, 13.49], [2.52, 3.66, 15.03], [-1.05, 12.95, 15.36], [4.16, 4.17, 16.57], [0.44, 11.84, 16.64], [-1.03, 12.95, 17.83], [2.62, 3.61, 18.18], [-0.53, 11.5, 19.86], [5.11, 5.21, 19.71], [2.62, 10.4, 7.69], [5.25, 6.38, 6.93], [3.77, 7.23, 8.32], [1.04, 9.29, 8.64], [3.64, 6.41, 10.33], [4.12, 10.22, 10.66], [2.08, 6.91, 11.9], [2.52, 9.1, 11.9], [4.15, 10.22, 13.14], [3.56, 6.39, 13.49], [1.48, 9.11, 15.06], [3.1, 7.52, 15.39], [3.18, 9.66, 16.74], [4.56, 6.36, 16.61], [3.0, 7.5, 17.85], [1.54, 9.22, 18.3], [3.38, 6.51, 19.73], [4.94, 9.21, 20.63], [6.77, 4.93, 7.69], [4.21, 11.84, 6.93], [2.73, 12.7, 8.32], [5.2, 3.82, 8.64], [2.6, 11.88, 10.33], [3.08, 15.69, 10.66], [1.04, 12.38, 11.9], [1.49, 14.56, 11.9], [3.11, 15.69, 13.14], [2.52, 11.86, 13.49], [0.46, 14.57, 15.02], [2.09, 12.94, 15.41], [2.09, 15.11, 16.62], [3.51, 11.82, 16.73], [2.02, 13.0, 17.92], [0.47, 14.63, 18.19], [2.18, 12.23, 20.1], [-4.82, 10.32, 20.16], [5.74, 10.4, 7.69], [0.06, 0.91, 6.93], [6.89, 7.23, 8.32], [4.16, 9.29, 8.64], [6.76, 6.41, 10.33], [-1.07, 4.75, 10.66], [5.19, 6.91, 11.9], [5.64, 9.1, 11.9], [-1.04, 4.75, 13.14], [6.68, 6.39, 13.49], [4.6, 9.15, 15.09], [6.21, 7.48, 15.38], [6.23, 9.61, 16.66], [7.74, 6.35, 16.58], [6.31, 7.39, 17.86], [4.71, 8.81, 18.39], [6.93, 6.26, 19.85], [-1.11, 4.89, 19.87], [-3.62, 10.4, 7.69], [-0.98, 6.38, 6.93], [-2.46, 7.23, 8.32], [3.12, 14.76, 8.64], [-2.59, 6.41, 10.33], [-2.11, 10.22, 10.66], [4.15, 12.38, 11.9], [-3.71, 9.1, 11.9], [-2.08, 10.22, 13.14], [-2.67, 6.39, 13.49], [3.58, 14.57, 15.04], [-3.12, 7.49, 15.38], [-3.1, 9.64, 16.64], [-1.71, 6.36, 16.69], [-3.25, 7.46, 17.88], [3.62, 14.65, 18.24], [5.15, 11.31, 19.84], [-2.35, 10.37, 19.95], [-0.23, 11.23, 33.39], [-1.75, 7.74, 32.92], [-1.23, 13.54, 32.31], [-2.62, 10.3, 32.15], [4.6, 13.27, 31.43], [-0.15, 11.41, 31.06], [-1.04, 9.4, 30.13], [4.39, 3.56, 29.71], [-1.88, 12.03, 29.03], [-3.3, 8.74, 28.77], [0.56, 13.1, 28.09], [-0.78, 9.96, 27.75], [-1.66, 7.97, 26.79], [-1.43, 13.03, 26.45], [-2.5, 10.54, 25.76], [1.0, 14.1, 25.49], [-0.02, 11.62, 24.83], [-1.35, 8.48, 24.45], [4.44, 3.72, 23.5], [-2.0, 11.54, 23.24], [-3.13, 9.03, 22.55], [0.43, 12.51, 22.15], [-0.79, 10.07, 21.64], [-2.0, 7.05, 21.16], [3.15, 9.87, 33.39], [1.62, 6.38, 32.92], [2.15, 12.17, 32.31], [0.75, 8.93, 32.15], [-0.34, 6.43, 31.43], [3.22, 10.05, 31.06], [2.34, 8.03, 30.13], [2.57, 13.13, 29.71], [1.5, 10.66, 29.03], [0.08, 7.38, 28.77], [3.94, 11.73, 28.09], [2.6, 8.59, 27.75], [1.72, 6.6, 26.79], [1.94, 11.66, 26.45], [0.89, 9.18, 25.76], [4.38, 12.75, 25.49], [3.33, 10.28, 24.78], [2.0, 7.1, 24.43], [2.64, 13.37, 23.46], [1.39, 10.16, 23.16], [0.32, 7.71, 22.45], [3.71, 11.31, 22.13], [2.72, 8.79, 21.51], [0.89, 5.02, 20.93], [1.59, 1.66, 33.39], [3.18, 14.58, 32.92], [0.59, 3.97, 32.31], [7.51, 6.19, 32.15], [1.22, 14.63, 31.43], [1.67, 1.84, 31.06], [-4.41, 10.77, 30.13], [1.01, 4.93, 29.71], [-0.06, 2.46, 29.03], [6.83, 4.64, 28.77], [2.38, 3.53, 28.09], [-4.16, 11.33, 27.75], [3.28, 14.8, 26.79], [0.38, 3.46, 26.45], [7.59, 6.44, 25.77], [2.81, 4.52, 25.49], [1.76, 2.05, 24.86], [3.49, 15.35, 24.44], [1.12, 5.17, 23.37], [-0.34, 1.99, 23.21], [6.83, 4.93, 22.43], [2.15, 2.94, 22.26], [-4.12, 11.43, 21.99], [2.96, 13.91, 21.16], [6.53, 8.5, 33.39], [5.0, 5.01, 32.92], [5.53, 10.8, 32.31], [4.13, 7.56, 32.15], [3.04, 5.06, 31.43], [6.6, 8.68, 31.06], [5.72, 6.66, 30.13], [-2.36, 6.3, 29.71], [4.88, 9.3, 29.03], [3.46, 6.01, 28.77], [-1.0, 4.89, 28.09], [5.98, 7.23, 27.75], [5.1, 5.23, 26.79], [5.32, 10.3, 26.45], [4.23, 7.82, 25.76], [-0.55, 5.89, 25.47], [6.66, 8.88, 24.89], [5.29, 5.76, 24.44], [-2.3, 6.53, 23.48], [4.6, 8.85, 23.11], [3.61, 6.27, 22.27], [-1.26, 4.41, 22.43], [6.15, 7.47, 21.54], [4.55, 3.71, 21.17]], "relaxed_positions_A": [[0.54, 4.93, 7.69], [-2.02, 11.84, 6.93], [1.69, 1.76, 8.32], [-1.04, 3.82, 8.64], [-3.63, 11.88, 10.33], [2.04, 4.75, 10.66], [-0.0, 1.44, 11.9], [0.45, 3.63, 11.9], [2.08, 4.75, 13.14], [-3.71, 11.86, 13.49], [-0.56, 3.67, 15.03], [1.06, 2.06, 15.4], [1.1, 4.22, 16.63], [-2.65, 11.89, 16.65], [1.12, 2.11, 17.91], [-0.43, 3.68, 18.24], [1.65, 1.35, 20.06], [2.9, 4.75, 20.15], [-0.5, 10.4, 7.69], [2.14, 6.38, 6.93], [0.66, 7.23, 8.32], [-2.08, 9.29, 8.64], [0.52, 6.41, 10.33], [1.01, 10.22, 10.66], [-1.04, 6.91, 11.9], [-0.59, 9.1, 11.9], [1.04, 10.22, 13.14], [0.45, 6.39, 13.49], [-1.61, 9.13, 15.03], [0.0, 7.52, 15.41], [0.07, 9.71, 16.62], [1.45, 6.41, 16.73], [-0.05, 7.62, 17.89], [-1.68, 9.27, 18.12], [-0.53, 7.12, 20.0], [1.12, 10.15, 20.27], [3.66, 4.93, 7.69], [1.1, 11.84, 6.93], [-0.38, 12.7, 8.32], [2.08, 3.82, 8.64], [-0.51, 11.88, 10.33], [5.16, 4.75, 10.66], [-2.08, 12.38, 11.9], [3.56, 3.63, 11.9], [5.19, 4.75, 13.14], [-0.59, 11.86, 13.49], [2.55, 3.68, 15.04], [-1.03, 12.97, 15.38], [4.2, 4.2, 16.61], [0.46, 11.87, 16.66], [-1.0, 12.99, 17.9], [2.69, 3.73, 18.25], [-0.59, 11.59, 19.87], [5.28, 5.12, 19.84], [2.62, 10.4, 7.69], [5.25, 6.38, 6.93], [3.77, 7.23, 8.32], [1.04, 9.29, 8.64], [3.64, 6.41, 10.33], [4.12, 10.22, 10.66], [2.08, 6.91, 11.9], [2.52, 9.1, 11.9], [4.15, 10.22, 13.14], [3.56, 6.39, 13.49], [1.51, 9.12, 15.04], [3.11, 7.5, 15.38], [3.15, 9.67, 16.6], [4.6, 6.4, 16.64], [3.12, 7.56, 17.86], [1.56, 9.15, 18.33], [3.7, 6.74, 19.85], [4.49, 8.43, 21.28], [6.77, 4.93, 7.69], [4.21, 11.84, 6.93], [2.73, 12.7, 8.32], [5.2, 3.82, 8.64], [2.6, 11.88, 10.33], [3.08, 15.69, 10.66], [1.04, 12.38, 11.9], [1.49, 14.56, 11.9], [3.11, 15.69, 13.14], [2.52, 11.86, 13.49], [0.46, 14.59, 15.03], [2.08, 12.97, 15.4], [2.09, 15.14, 16.6], [3.54, 11.86, 16.7], [2.05, 13.01, 17.91], [0.52, 14.64, 18.24], [2.34, 12.03, 20.09], [-4.86, 10.24, 20.2], [5.74, 10.4, 7.69], [0.06, 0.91, 6.93], [6.89, 7.23, 8.32], [4.16, 9.29, 8.64], [6.76, 6.41, 10.33], [-1.07, 4.75, 10.66], [5.19, 6.91, 11.9], [5.64, 9.1, 11.9], [-1.04, 4.75, 13.14], [6.68, 6.39, 13.49], [4.61, 9.12, 15.02], [6.25, 7.51, 15.36], [6.3, 9.67, 16.6], [7.75, 6.4, 16.61], [6.3, 7.55, 17.82], [4.74, 9.16, 18.08], [6.98, 6.37, 19.75], [-0.78, 5.02, 19.85], [-3.62, 10.4, 7.69], [-0.98, 6.38, 6.93], [-2.46, 7.23, 8.32], [3.12, 14.76, 8.64], [-2.59, 6.41, 10.33], [-2.11, 10.22, 10.66], [4.15, 12.38, 11.9], [-3.71, 9.1, 11.9], [-2.08, 10.22, 13.14], [-2.67, 6.39, 13.49], [3.57, 14.59, 15.01], [-3.11, 7.51, 15.37], [-3.14, 9.72, 16.54], [-1.69, 6.41, 16.75], [-3.22, 7.61, 17.84], [3.6, 14.68, 18.21], [5.43, 10.29, 20.52], [-2.35, 10.27, 20.06], [-0.28, 11.06, 33.54], [-1.81, 7.57, 33.07], [-1.28, 13.37, 32.46], [-2.68, 10.13, 32.3], [4.55, 13.1, 31.58], [-0.21, 11.24, 31.2], [-1.09, 9.23, 30.28], [4.34, 3.4, 29.85], [-1.93, 11.86, 29.18], [-3.35, 8.57, 28.91], [0.51, 12.93, 28.24], [-0.83, 9.79, 27.9], [-1.71, 7.8, 26.93], [-1.49, 12.86, 26.6], [-2.55, 10.38, 25.89], [0.96, 13.94, 25.61], [-0.09, 11.46, 24.96], [-1.46, 8.27, 24.6], [4.41, 3.59, 23.6], [-2.04, 11.38, 23.3], [-3.18, 8.86, 22.6], [0.4, 12.38, 22.22], [-0.8, 9.93, 21.7], [-2.63, 7.91, 20.06], [3.1, 9.7, 33.54], [1.57, 6.21, 33.07], [2.1, 12.0, 32.46], [0.7, 8.76, 32.3], [-0.39, 6.26, 31.58], [3.17, 9.88, 31.2], [2.29, 7.86, 30.28], [2.52, 12.96, 29.85], [1.45, 10.49, 29.18], [0.03, 7.21, 28.91], [3.88, 11.56, 28.24], [2.55, 8.42, 27.9], [1.67, 6.43, 26.93], [1.89, 11.5, 26.6], [0.81, 9.01, 25.91], [4.34, 12.57, 25.61], [3.24, 10.1, 24.94], [1.89, 6.93, 24.57], [2.65, 13.16, 23.54], [1.29, 10.0, 23.34], [0.14, 7.48, 22.58], [3.73, 11.04, 22.25], [2.29, 8.68, 21.59], [1.0, 5.1, 21.18], [1.54, 1.5, 33.54], [3.13, 14.41, 33.07], [0.54, 3.8, 32.46], [7.46, 6.03, 32.3], [1.17, 14.46, 31.58], [1.61, 1.67, 31.2], [-4.47, 10.6, 30.28], [0.96, 4.76, 29.85], [-0.11, 2.29, 29.18], [6.78, 4.47, 28.91], [2.33, 3.36, 28.24], [-4.21, 11.16, 27.9], [3.23, 14.63, 26.93], [0.33, 3.29, 26.6], [7.56, 6.26, 25.89], [2.76, 4.37, 25.62], [1.71, 1.9, 24.97], [3.48, 15.13, 24.57], [1.02, 4.96, 23.55], [-0.34, 1.78, 23.3], [6.84, 4.7, 22.63], [2.11, 2.82, 22.3], [-4.09, 11.29, 22.01], [2.88, 13.76, 21.18], [6.47, 8.33, 33.54], [4.95, 4.84, 33.07], [5.48, 10.63, 32.46], [4.08, 7.39, 32.3], [2.99, 4.89, 31.58], [6.55, 8.51, 31.2], [5.67, 6.5, 30.28], [-2.42, 6.13, 29.85], [4.83, 9.13, 29.18], [3.4, 5.84, 28.91], [-1.05, 4.73, 28.24], [5.92, 7.06, 27.9], [5.05, 5.06, 26.93], [5.27, 10.13, 26.6], [4.16, 7.63, 25.93], [-0.61, 5.72, 25.61], [6.59, 8.7, 24.97], [5.24, 5.6, 24.57], [-2.32, 6.4, 23.5], [4.58, 8.66, 23.49], [3.46, 6.09, 22.5], [-1.35, 4.19, 22.41], [6.16, 7.05, 21.65], [4.52, 3.68, 21.27]], "largest_force_eV_per_A": 0.044}, "notes_on_the_results": {"warnings": ["The joined cell has rearranged, moving an atom of Ni in NiS by 2.2 Å and an atom of Si in ZrSi₂ by 1.7 Å, and another search could end elsewhere.", "Alone, the slab of NiS has rearranged, moving an atom of Ni by 1.6 Å. Its bare levels are that slab's, and the work is measured against it."]}, "run_times": ["structure search with the learned potential PET-MAD and D3 (222 atoms): 536 s on 16 vCPUs (AMD EPYC).", "r²SCAN+rVV10 relaxation of a slab in our DFT code, 7 runs (96 to 222 atoms): 94 to 1,248 s each on 16 vCPUs (Intel Xeon).", "r²SCAN+rVV10 single point of a slab in our DFT code, 3 runs (222 atoms): 270 to 444 s each on 60 vCPUs (AMD EPYC, Intel Xeon).", "r²SCAN+rVV10 single point of a slab in our DFT code, 4 runs (96 to 126 atoms): 57 to 398 s each on 16 vCPUs (Intel Xeon)."]}